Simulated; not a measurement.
{"formula": "Pb6Sb2O13", "space_group": "Imm2", "property": "refractive index and optical absorption", "method": {"name": "r²SCAN by independent particles, moved to HSE06's gap, without excitons, local fields, phonons or spin–orbit coupling", "program": "dft", "known_error": "In our tests on 54 crystals with direct gaps over 1.2 eV, it missed the refractive index measured below the gap by 3% on average, while Abbe numbers were about a quarter too high, and absorption near the edge was often only half the measured."}, "notes": ["If p, d or f levels of Pb and Sb form a band edge, spin–orbit coupling mixes them, which can brighten a weak or forbidden transition, though not one that parity forbids.", "The onsets share the error of HSE06's gap. In our tests on 31 oxides and halides of Zn, Cd, Ga, In, Ge, Sn or Sb, HSE06's gap was nearly always narrower than the measured one, by 0.55 eV on average.", "The remaining notes are on the crystal's structure and ground state.", "The gap in r²SCAN is typically 20 to 30% too narrow, by our tests."], "caution": "Some of these results are doubtful; see the notes after them.", "structure": {"cell": {"a": 7.583, "b": 7.647, "c": 10.816}, "sites": [["Pb", "4c", 0.2499, 0, 0], ["Pb", "4c", 0.2528, 0, 0.4992], ["Pb", "4d", 0, 0.2466, 0.7467], ["Sb", "4d", 0, 0.2506, 0.2513], ["O", "2a", 0, 0, 0.3094], ["O", "2a", 0, 0, 0.6165], ["O", "2a", 0, 0, 0.9081], ["O", "2b", 0, 0.5, 0.1942], ["O", "2b", 0, 0.5, 0.589], ["O", "8e", 0.1893, 0.2866, 0.3743], ["O", "8e", 0.192, 0.2149, 0.1283]], "relaxed_in": "r²SCAN", "starting_structure": "a guess, made by putting other elements into another crystal's structure, and relaxing or resizing it with learned potentials"}, "values": {"refractive_index_at_long_wavelengths": 2.27, "electronic_permittivity": 5.16, "refractive_index_at_589_nm": 2.39, "refractive_index_at_589_nm_by_polarisation": {"along a": 2.38, "along b": 2.4, "along c": 2.38}, "birefringence_at_long_wavelengths": 0.017, "birefringence_at_589_nm": 0.022, "abbe_number": null, "onset_of_direct_absorption_at_1_per_μm_eV": 2.79, "onset_above_band_gap_eV": 0.55, "onset_of_direct_absorption_at_10_per_μm_eV": 3.68, "direct_absorption_at_589_nm_per_μm": 0, "efficiency_of_an_ideal_solar_cell_0.5_μm_thick_by_direct_absorption_percent": 6.3}, "ground_state": {"method": "r²SCAN", "program": "dft", "energy_above_hull_meV_per_atom": 0, "magnetic_order": "none"}, "notes_on_the_results": {"notes": ["Every transition is moved up by 0.71 eV, which makes the least direct gap 2.46 eV, as in HSE06. The band gap in HSE06 is 2.24 eV, and without phonons nothing is absorbed between the two.", "The transition across r²SCAN's least direct gap, at Γ, is weak: its Kane energy 2|p|²/m is 0.10 eV, as a mean over polarisations (0.30 along a, 0.00 along b and 0.00 along c). The first transition at that point whose mean Kane energy is 1 eV or more lies 1.28 eV higher.", "Direct absorption that is under 1 per μm, but can still matter in a thick piece, begins at the least direct gap of 2.46 eV.", "The polarisations' onsets lie close together: their spread, from where one reaches 1 per μm to where all do, is 0.04 eV.", "Up to 9 eV, the mean ε₂, smoothed by 0.1 eV, has peaks of 4.0 at 4.0 eV, 3.5 at 4.6 eV and 6.3 at 6.2 eV.", "The mean index rises by 0.1147 from 656 to 486 nm, for an Abbe number of 12.1, which doesn't count, since the crystal absorbs at or near those wavelengths.", "Sunlight (AM1.5G) offers 9.9 mA/cm² above the band gap of 2.24 eV, of which a film 500 nm thick on a mirror, with no reflection at its front, absorbs 3.6 by direct transitions. With only the radiative loss of a perfect absorber with that gap, a film's efficiency would be 6.3%.", "Spin–orbit coupling, which is left out, narrows the least direct gap by 0.07 eV, and may move the onsets by as much."]}, "run_times": {"this_property": ["HSE06 single point with band energies (21 atoms, 3×3×3 k-mesh, bands at 6 k-points): 26 s on 16 vCPUs (AMD EPYC).", "r²SCAN single point with independent-particle optics (21 atoms, 72 k-points, 36-point k-mesh for the optics, 162 bands, k·p interpolation between the k-points): 2.3 min on 4 vCPUs (Intel Xeon).", "r²SCAN single point with independent-particle optics (21 atoms, 72 k-points, 1 k-point for the optics, 31 empty bands): 70 s on 4 vCPUs (Intel Xeon).", "Together these used 21 vCPU-minutes."]}}